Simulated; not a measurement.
{"formula": "Y2H4S", "space_group": "R-3m", "property": "relaxed structure and formation energy", "method": {"name": "r²SCAN", "program": "dft", "known_error": "On compounds other than oxides and halides in our tests, it missed measured formation enthalpies by 0.06 eV per atom and volumes by 1.6% on average. Its competing phases and elements may have used any of our builds. Put on one zero, their energies agreed within 0.13 meV per atom in nine of ten, but about one magnetic run in fifty ended in another state."}, "notes": ["A learned potential took the relaxation's first steps, and DFT finished it. No distortion of lower symmetry was looked for, except any that an order of spins or orbitals brings, so the crystal may be unstable against one.", "The hull is built from a list of measured and predicted phases of these elements, in the same method. Most of those were relaxed by a learned potential and then loosely by DFT, which in a few left the potential's cell as it was.", "In our tests the cohesive energies of 22 transition metals missed by 0.4 eV per atom on average, and a compound carries its elements' errors in proportion.", "The formation energy leaves out zero-point energy, which matters with so much hydrogen.", "A label such as H1 counts that element's sites, in the structure's order.", "The formation energy is relative to hcp Y (ferromagnetic in r²SCAN, unlike the real metal; the moments lower that metal by about 40 meV per Y atom), H₂ molecules and orthorhombic S₈.", "Our list of phases has no other structure of this formula, so none was compared.", "The gap in r²SCAN is typically 20 to 30% too narrow, by our tests."], "structure": {"cell": {"a": 3.718, "c": 20.879}, "sites": [["Y", "6c", 0, 0, 0.2438], ["H", "6c", 0, 0, 0.1374], ["H", "6c", 0, 0, 0.4323], ["S", "3a", 0, 0, 0]], "relaxed_in": "r²SCAN", "before_relaxation": {"source": "a calculated one from the Alexandria database", "space_group": "R-3m", "cell": {"a": 3.722, "c": 20.833}, "sites": [["Y", "6c", 0, 0, 0.244], ["H", "6c", 0, 0, 0.1371], ["H", "6c", 0, 0, 0.4326], ["S", "3a", 0, 0, 0]]}}, "values": {"formation_energy_eV_per_atom": -1.186, "energy_above_hull_meV_per_atom": 0, "cohesive_energy_eV_per_atom": 4.12, "band_gap_eV": 1.5, "gap_is_direct": false, "least_direct_gap_eV": 1.7, "density_g_per_cm3": 4.26, "volume_Å3_per_atom": 11.9, "magnetic_order": "none", "dimensions_of_bonding": 3, "is_polar": false, "nearest_neighbours_Å": {"Y–H": 2.16, "Y–S": 2.85}, "neighbours": {"Y": "7 H (3 at 2.16, 1 at 2.22 and 3 at 2.37 Å) and 3 S at 2.85 Å", "H1": "4 Y (1 at 2.22 and 3 at 2.37 Å)", "H2": "3 Y at 2.16 Å", "S": "6 Y at 2.85 Å"}, "shortest_distances_of_other_pairs_Å": {"Y–Y": 3.72}, "lowest_mixture_of_other_formulas": [{"formula": "YH3", "space_group": "P6_3cm", "share_of_atoms": 0.571, "formation_energy_eV_per_atom": -0.714, "structure_is_from": "the Materials Project"}, {"formula": "YHS", "space_group": "P-6m2", "share_of_atoms": 0.429, "formation_energy_eV_per_atom": -1.778, "structure_is_by_analogy": true}], "energy_above_that_mixture_meV_per_atom": -17}, "notes_on_the_results": {"notes": ["Through its 7 H and 3 S, Y shares faces with 6 Y, edges with 6 Y, and corners with 3 Y.", "The relaxed crystal is itself among the listed phases, one from Alexandria.", "No moments survive from a start with parallel spins.", "The band gap is indirect, from Γ to a point near k = (0.14, 0.14, 0). The least direct gap lies at Γ. Here k is in the reciprocal axes of the conventional cell."]}, "run_times": {"relaxation_and_ground_state": ["The learned potential PET-MAD, first guess at the structure, which DFT may not use (7 atoms): 11 s on 4 vCPUs (Intel Xeon).", "r²SCAN single point, 2 runs (7 atoms): 3 s (108 k-points, spin-polarised) and 3 s (500 k-points) on 4 vCPUs (AMD EPYC).", "r²SCAN relaxation (7 atoms, 108 k-points, 5 steps): 4 s on 4 vCPUs (AMD EPYC).", "r²SCAN single point with band energies, 2 runs (7 atoms, 108 k-points): 4 s (bands at 14 k-points) and 5 s (bands at 95 k-points) on 4 vCPUs (AMD EPYC).", "Together these used 2.0 vCPU-minutes."]}}